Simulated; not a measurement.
{"formula": "PbMo3(BO3)4", "space_group": "C2", "property": "Bader charges", "method": {"name": "r²SCAN+U (U = 2.7 eV on Mo), with Bader's analysis of the density", "program": "our DFT code", "known_error": "In our tests on over 100 crystals, our DFT code's and VASP's mean charges of an element differed by 0.01 e in the median, and by about 0.3 e at most, in perchlorates, where our DFT code's match a calculation with all the electrons."}, "notes": ["Sites are numbered by element in the order of the structure's list, and are given only where an element's atoms differ by 0.05 e or more.", "A Bader charge is not an oxidation state: in a salt it's usually smaller, and in an alloy it also counts how the atoms share the space.", "Our own script averages the atoms' charges, and gives any maximum of the density on a bond between two like atoms of a non-metal or metalloid to those atoms.", "The values leave out spin–orbit coupling.", "The remaining notes are on the crystal's structure and ground state.", "The gap in r²SCAN+U may be too narrow, but a U on Mo or W can also open a gap in a crystal that is really a metal.", "r²SCAN+U can choose the wrong magnetic order, or give one to a crystal that really has none.", "With a U, an order of the d orbitals can distort a crystal far more than it really does."], "caution": "The crystal's structure or ground state is in some doubt; see the notes after the results.", "structure": {"cell": {"a": 7.797, "b": 9.812, "c": 6.327, "beta": 111.86}, "sites": [["Pb", "2a", 0, 0, 0], ["Mo", "2a", 0, 0.4415, 0], ["Mo", "4c", 0.2239, 0.7751, 0.5555], ["B", "2b", 0, 0.0556, 0.5], ["B", "2b", 0, 0.4981, 0.5], ["B", "4c", 0.2202, 0.7208, 0.0613], ["O", "2b", 0, 0.6373, 0.5], ["O", "2b", 0, 0.9143, 0.5], ["O", "4c", 0.0633, 0.4274, 0.3544], ["O", "4c", 0.0816, 0.1208, 0.3721], ["O", "4c", 0.1726, 0.7926, 0.2114], ["O", "4c", 0.1881, 0.5833, 0.0216], ["O", "4c", 0.1992, 0.2909, 0.0731]], "relaxed_in": "r²SCAN+U (U = 2.7 eV on Mo)", "starting_structure": "a calculated one from the Alexandria database"}, "values": {"mean_charges_e": {"Pb": 1.51, "Mo": 2.2, "B": 2.42, "O": -1.48}, "charges_of_unlike_sites_e": {"Mo1": 2.45, "Mo2": 2.07, "O1": -1.5, "O2": -1.5, "O3": -1.47, "O4": -1.5, "O5": -1.51, "O6": -1.45, "O7": -1.46}, "mean_basin_volumes_Å3": {"Pb": 20.0, "Mo": 12.0, "B": 1.5, "O": 13.5}}, "ground_state": {"method": "r²SCAN+U", "program": "our DFT code", "energy_above_hull_meV_per_atom": 53, "magnetic_order": "antiferromagnetic"}, "notes_on_the_results": {"notes": ["The remaining notes are on the crystal's structure and ground state.", "The crystal's relaxation began in space group R32 with 20 atoms in the primitive cell, and didn't keep that symmetry.", "Against the structure on which the magnetic orders were first compared, the lowest one's relaxation shifts atoms by up to 0.10 Å.", "A U works against bonds between atoms of Mo or W, and favours moments in their place. In this crystal, atoms of Mo or W have moments, and their polyhedra share edges or faces. Not all such neighbours really bond. But if these do, their moments, their couplings and the gap may be false, and a form with shorter bonds may be more stable. An oxide may also seem much more stable than it is: of 36 with such moments, the U lowered the energy above the hull in 28, and by over 100 meV per atom in 11."]}, "run_times": {"this_property": ["Our DFT code, r²SCAN+U single point with Bader charges (40 atoms, 108 k-points, spin-polarised): 44 s on 16 vCPUs (AMD EPYC)."]}}